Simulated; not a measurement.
{"series": "A metal's adatom takes a ligand from the terrace and desorbs (the metal and its face: W on W(110); the element that it takes: Br; its other ligands, which are O atoms: 0; the atoms of that element on the cell's terrace: 4)", "what_changes": "the atoms of that element that it already has", "about": "These values are gathered from the members' own records, and the series may have further members that aren't given here. A pair of members is compared in the methods that have both. The methods disagree on it if two put it in opposite orders, each by more than any stated margin, and it's otherwise too close to tell if one is within that margin. Signs are counted likewise. A percentage is null where the mean size is within the margin. Agreement between methods doesn't show that they're right.", "quantities": [{"quantity": "the barrier to the ligand's uptake, from the lowest earlier minimum, in eV", "methods_and_checks": ["Plane-wave PAW DFT on slabs in the DFT code, with no zero-point terms. A learned potential proposed the structures, r²SCAN+rVV10 converged them, and any other method is a single point on those. This sort of step hasn't been checked against measurements. In a related check of 14 measured bonds of H, O, Cl and I atoms to metals, r²SCAN+rVV10 overbound by a mean 12% (28% in the four with a halogen), where RPBE erred by 5%. RPBE has no dispersion term, so can put a state that dispersion binds, as it does a large adsorbed molecule, far too high. The methods' agreement is therefore also counted without it. Each member's path starts from just one arrangement. So a difference of several tenths of an eV, or as much as a barrier itself, may only reflect the side from which the ligand comes, or a missed path."], "members": [{"member": "1", "note": "Its own record lists a doubt.", "r²SCAN+rVV10": 0.5, "rev-vdW-DF2": 0.35, "RPBE": 0.58}, {"member": "2", "note": "Its own record lists a doubt.", "r²SCAN+rVV10": 1.19, "rev-vdW-DF2": 1.08, "RPBE": 0.96}, {"member": "3", "note": "Only a part of the step has a saddle."}, {"member": "4", "note": "Another ligand's bond also changes on the way, so the path isn't that of this uptake alone."}], "agreement": {"margin": 0.03, "all methods but RPBE": {"on_each_member's_sign": {"agree": 2, "disagree": 0}, "on_each_pair's_order": {"agree": 1, "disagree": 0}}, "all methods": {"on_each_member's_sign": {"agree": 2, "disagree": 0}, "on_each_pair's_order": {"agree": 1, "disagree": 0}}, "rev-vdW-DF2 against r²SCAN+rVV10": {"on_each_member's_sign": {"agree": 2, "disagree": 0}, "on_each_pair's_order": {"agree": 1, "disagree": 0}, "mean_difference": -0.13, "mean_absolute_difference_as_percent_of_the_mean_size": 15.4, "mean_absolute_difference_in_changes_between_members_as_percent_of_their_mean_size": 5.8}, "RPBE against r²SCAN+rVV10": {"on_each_member's_sign": {"agree": 2, "disagree": 0}, "on_each_pair's_order": {"agree": 1, "disagree": 0}, "mean_difference": -0.075, "mean_absolute_difference_as_percent_of_the_mean_size": 18.3, "mean_absolute_difference_in_changes_between_members_as_percent_of_their_mean_size": 44.9}}}, {"quantity": "the reaction energy of the ligand's uptake, to the lowest adsorbed product found, in eV", "methods_and_checks": ["Plane-wave PAW DFT on slabs in the DFT code, with no zero-point terms. A learned potential proposed the structures, r²SCAN+rVV10 converged them, and any other method is a single point on those. This sort of step hasn't been checked against measurements. In a related check of 14 measured bonds of H, O, Cl and I atoms to metals, r²SCAN+rVV10 overbound by a mean 12% (28% in the four with a halogen), where RPBE erred by 5%. RPBE has no dispersion term, so can put a state that dispersion binds, as it does a large adsorbed molecule, far too high. The methods' agreement is therefore also counted without it."], "members": [{"member": "1", "note": "Its own record lists a doubt.", "r²SCAN+rVV10": -0.07, "rev-vdW-DF2": -0.16, "RPBE": -0.01}, {"member": "2", "note": "Its own record lists a doubt.", "r²SCAN+rVV10": 0.93, "rev-vdW-DF2": 0.84, "RPBE": 0.57}, {"member": "3", "note": "Its own record lists a doubt.", "r²SCAN+rVV10": 0.39, "rev-vdW-DF2": 0.42, "RPBE": 0.68}, {"member": "4", "note": "Its own record lists a doubt.", "r²SCAN+rVV10": 0.61, "rev-vdW-DF2": 0.58, "RPBE": 0.37}], "agreement": {"margin": 0.03, "all methods but RPBE": {"on_each_member's_sign": {"agree": 4, "disagree": 0}, "on_each_pair's_order": {"agree": 6, "disagree": 0}}, "all methods": {"on_each_member's_sign": {"agree": 3, "disagree": 0, "too_close_to_tell": 1}, "on_each_pair's_order": {"agree": 4, "disagree": 2}}, "rev-vdW-DF2 against r²SCAN+rVV10": {"on_each_member's_sign": {"agree": 4, "disagree": 0}, "on_each_pair's_order": {"agree": 6, "disagree": 0}, "mean_difference": -0.045, "mean_absolute_difference_as_percent_of_the_mean_size": 12.0, "mean_absolute_difference_in_changes_between_members_as_percent_of_their_mean_size": 13.0}, "RPBE against r²SCAN+rVV10": {"on_each_member's_sign": {"agree": 3, "disagree": 0, "too_close_to_tell": 1}, "on_each_pair's_order": {"agree": 4, "disagree": 2}, "mean_difference": -0.0625, "mean_absolute_difference_as_percent_of_the_mean_size": 47.5, "mean_absolute_difference_in_changes_between_members_as_percent_of_their_mean_size": 69.9}}}, {"quantity": "the desorption energy of the lowest adsorbed product found, in eV", "methods_and_checks": ["Plane-wave PAW DFT on slabs in the DFT code, with no zero-point terms. A learned potential proposed the structures, r²SCAN+rVV10 converged them, and any other method is a single point on those. This sort of step hasn't been checked against measurements. In a related check of 14 measured bonds of H, O, Cl and I atoms to metals, r²SCAN+rVV10 overbound by a mean 12% (28% in the four with a halogen), where RPBE erred by 5%. RPBE has no dispersion term, so can put a state that dispersion binds, as it does a large adsorbed molecule, far too high. The methods' agreement is therefore also counted without it."], "members": [{"member": "1", "note": "Its own record lists a doubt.", "r²SCAN+rVV10": 7.11, "rev-vdW-DF2": 7.25, "RPBE": 5.57}, {"member": "2", "note": "Its own record lists a doubt.", "r²SCAN+rVV10": 6.0, "rev-vdW-DF2": 5.98, "RPBE": 4.19}, {"member": "3", "note": "Its own record lists a doubt.", "r²SCAN+rVV10": 5.95, "rev-vdW-DF2": 5.73, "RPBE": 3.3}, {"member": "4", "note": "Its own record lists a doubt.", "r²SCAN+rVV10": 6.63, "rev-vdW-DF2": 6.16, "RPBE": 3.64}], "agreement": {"margin": 0.03, "all methods but RPBE": {"on_each_member's_sign": {"agree": 4, "disagree": 0}, "on_each_pair's_order": {"agree": 6, "disagree": 0}}, "all methods": {"on_each_member's_sign": {"agree": 4, "disagree": 0}, "on_each_pair's_order": {"agree": 5, "disagree": 1}}, "rev-vdW-DF2 against r²SCAN+rVV10": {"on_each_member's_sign": {"agree": 4, "disagree": 0}, "on_each_pair's_order": {"agree": 6, "disagree": 0}, "mean_difference": -0.142, "mean_absolute_difference_as_percent_of_the_mean_size": 3.3, "mean_absolute_difference_in_changes_between_members_as_percent_of_their_mean_size": 49.4}, "RPBE against r²SCAN+rVV10": {"on_each_member's_sign": {"agree": 4, "disagree": 0}, "on_each_pair's_order": {"agree": 5, "disagree": 1}, "mean_difference": -2.25, "mean_absolute_difference_as_percent_of_the_mean_size": 35.0, "mean_absolute_difference_in_changes_between_members_as_percent_of_their_mean_size": 126.3}}}, {"quantity": "the reaction energy, to the product in the gas, in eV", "methods_and_checks": ["Plane-wave PAW DFT on slabs in the DFT code, with no zero-point terms. A learned potential proposed the structures, r²SCAN+rVV10 converged them, and any other method is a single point on those. This sort of step hasn't been checked against measurements. In a related check of 14 measured bonds of H, O, Cl and I atoms to metals, r²SCAN+rVV10 overbound by a mean 12% (28% in the four with a halogen), where RPBE erred by 5%. RPBE has no dispersion term, so can put a state that dispersion binds, as it does a large adsorbed molecule, far too high. The methods' agreement is therefore also counted without it."], "members": [{"member": "1", "note": "Its own record lists a doubt.", "r²SCAN+rVV10": 7.04, "rev-vdW-DF2": 7.09, "RPBE": 5.56}, {"member": "2", "note": "Its own record lists a doubt.", "r²SCAN+rVV10": 6.93, "rev-vdW-DF2": 6.83, "RPBE": 4.76}, {"member": "3", "note": "Its own record lists a doubt.", "r²SCAN+rVV10": 6.34, "rev-vdW-DF2": 6.15, "RPBE": 3.98}, {"member": "4", "note": "Its own record lists a doubt.", "r²SCAN+rVV10": 7.24, "rev-vdW-DF2": 6.74, "RPBE": 4.01}], "agreement": {"margin": 0.03, "all methods but RPBE": {"on_each_member's_sign": {"agree": 4, "disagree": 0}, "on_each_pair's_order": {"agree": 4, "disagree": 2}}, "all methods": {"on_each_member's_sign": {"agree": 4, "disagree": 0}, "on_each_pair's_order": {"agree": 3, "disagree": 2, "too_close_to_tell": 1}}, "rev-vdW-DF2 against r²SCAN+rVV10": {"on_each_member's_sign": {"agree": 4, "disagree": 0}, "on_each_pair's_order": {"agree": 4, "disagree": 2}, "mean_difference": -0.185, "mean_absolute_difference_as_percent_of_the_mean_size": 3.0, "mean_absolute_difference_in_changes_between_members_as_percent_of_their_mean_size": 61.9}, "RPBE against r²SCAN+rVV10": {"on_each_member's_sign": {"agree": 4, "disagree": 0}, "on_each_pair's_order": {"agree": 3, "disagree": 2, "too_close_to_tell": 1}, "mean_difference": -2.31, "mean_absolute_difference_as_percent_of_the_mean_size": 33.5, "mean_absolute_difference_in_changes_between_members_as_percent_of_their_mean_size": 193.6}}}]}